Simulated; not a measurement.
{"formula": "Cu2SiSe3", "space_group": "Cmc2_1", "property": "electric field gradients and quadrupole couplings", "method": {"name": "r²SCAN", "program": "dft", "known_error": "In our tests on 74 crystals, 83 quadrupole couplings of various elements lay typically 10% from the measured ones, and within 25% four times in five, though small ones can be far off."}, "notes": ["The gradients are for atoms at rest. Vzz is the tensor's principal value of largest size. A coupling is the size of eQVzz/h, for the isotope's tabulated quadrupole moment Q (Stone, IAEA, INDC(NDS)-0833, 2021). A site's number counts its element's sites in the structure's order.", "The remaining notes are on the crystal's structure and ground state.", "r²SCAN puts Cu's and Ag's filled d levels too high, so such a compound's gap is typically 0.6 to 1.1 eV too narrow, and can close."], "structure": {"cell": {"a": 11.557, "b": 6.717, "c": 6.399}, "sites": [["Cu", "8b", 0.1627, 0.1639, 0], ["Si", "4a", 0, 0.3303, 0.4717], ["Se", "4a", 0, 0.3391, 0.8485], ["Se", "8b", 0.1639, 0.1739, 0.3731]], "relaxed_in": "r²SCAN", "starting_structure": "a calculated one from the Open Quantum Materials Database"}, "values": {"sites": {"Cu": {"Vzz_1e21_V_per_m2": 2.58, "asymmetry": 0.21, "Vzz_axis": "towards a neighbouring Se", "isotope": "63Cu", "quadrupole_coupling_size_MHz": 13.7, "highest_NQR_line_MHz": 6.92}, "Si": {"Vzz_1e21_V_per_m2": -2.98, "asymmetry": 0.76}, "Se1": {"Vzz_1e21_V_per_m2": -26.7, "asymmetry": 0.68}, "Se2": {"Vzz_1e21_V_per_m2": 25.6, "asymmetry": 0.07}}}, "ground_state": {"method": "r²SCAN", "program": "dft", "energy_above_hull_meV_per_atom": 24, "magnetic_order": "none"}, "notes_on_the_results": {"notes": ["By Löwdin's projections, Cu's d orbitals hold 9.83 electrons, and dxy + dx²−y² − (dxz + dyz)/2 − dz² is +0.02, with z along the axis of Vzz. These counts move charge from anions to cations, so they compare only between sites with like neighbours, and to about 0.03 electron. A positive imbalance makes Vzz more positive, but uneven p orbitals, which aren't counted, often outweigh it."]}, "run_times": {"this_property": ["r²SCAN single point with electric field gradients (12 atoms, 144 k-points): 26 s on 4 vCPUs (AMD EPYC).", "r²SCAN single point (12 atoms, 144 k-points): 37 s on 4 vCPUs (AMD EPYC).", "Together these used 4.2 vCPU-minutes."]}}